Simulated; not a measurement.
{"formula": "HgPa2F9", "space_group": "P6/mmm", "property": "Bader charges", "method": {"name": "r²SCAN, with Bader's analysis of the density", "program": "our DFT code", "known_error": "In our tests on over 100 crystals, our DFT code's and VASP's mean charges of an element differed by 0.01 e in the median, and by about 0.3 e at most, in perchlorates, where our DFT code's match a calculation with all the electrons."}, "notes": ["A Bader charge is not an oxidation state: in a salt it's usually smaller, and in an alloy it also counts how the atoms share the space.", "Our own script averages the atoms' charges, and gives any maximum of the density on a bond between two like atoms of a non-metal or metalloid to those atoms.", "The values leave out spin–orbit coupling.", "The remaining notes are on the crystal's structure and ground state.", "Few compounds of Pa have been made, so a missing competing phase is likelier than usual.", "A partly filled 5f shell has several states in r²SCAN, and a calculation can end in one that is up to 0.1 eV per atom above the lowest, with another gap and another ranking of the magnetic orders.", "r²SCAN puts the filled 5f levels of protactinium too high and the empty ones too low, so the real gap may be much wider than r²SCAN's, as it was by 1.5 to 2 eV in our tests of three dioxides.", "r²SCAN can choose the wrong magnetic order, or give one to a crystal that really has none."], "caution": "The crystal's structure or ground state is in some doubt; see the notes after the results.", "values": {"mean_charges_e": {"Hg": 0.07, "Pa": 3.18, "F": -0.71}, "mean_basin_volumes_Å3": {"Hg": 41.4, "Pa": 14.8, "F": 13.4}}, "structure": {"cell": {"a": 7.9, "c": 3.55}, "sites": [["Hg", "1a", 0, 0, 0], ["Pa", "2c", "1/3", "2/3", 0], ["F", "3f", 0.5, 0, 0], ["F", "6m", 0.2261, 0.4522, 0.5]], "relaxed_in": "r²SCAN", "starting_structure": "a calculated one from the Open Quantum Materials Database"}, "ground_state": {"method": "r²SCAN", "program": "our DFT code", "energy_above_hull_meV_per_atom": 97, "magnetic_order": "antiferromagnetic"}, "notes_on_the_results": {"notes": ["The remaining notes are on the crystal's structure and ground state.", "The ground state's moments on protactinium are the spins alone, without the orbital moments that spin–orbit coupling brings. The real moments on protactinium, and their order, may be quite different, or they may vanish.", "In its magnetic order, a distortion shifts atoms by up to 0.02 Å, which is averaged out in the structure that is given.", "The ground state's band edges weren't searched for again with spin–orbit coupling, so its gap with that may be too wide."]}, "run_times": {"this_property": ["Our DFT code, r²SCAN single point with Bader charges (48 atoms, 196 k-points, spin-polarised): 69 s on 16 vCPUs (AMD EPYC)."]}}